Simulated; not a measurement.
{"formula": "HfFeAs", "space_group": "Pnma", "property": "relaxed structure and formation energy", "method": {"name": "r²SCAN", "program": "dft", "known_error": "On magnetic metals in our tests, it missed measured formation enthalpies by 0.08 eV per atom and volumes by 2% on average. Its competing phases and elements may have used any of our builds. Put on one zero, their energies agreed within 0.13 meV per atom in nine of ten, but about one magnetic run in fifty ended in another state."}, "notes": ["A learned potential took the relaxation's first steps, and DFT finished it. No distortion of lower symmetry was looked for, except any that an order of spins or orbitals brings, so the crystal may be unstable against one.", "The values with spin–orbit coupling rest on a further run, with no atom moved and the spins started along c. All the others leave it out.", "The hull is built from a list of measured and predicted phases of these elements, in the same method. Most of those were relaxed by a learned potential and then loosely by DFT, which in a few left the potential's cell as it was.", "In our tests the cohesive energies of 22 transition metals missed by 0.4 eV per atom on average, and a compound carries its elements' errors in proportion.", "The states at the Fermi level are averaged over about 0.1 eV.", "r²SCAN puts the magnetic metals Cr, Fe and Co too low in energy beside many of their compounds, so one that has been made can seem unstable, most of all where that element is among its competing phases. In our tests, the formation energies of CoSb, Co₂P, Zr₂Co, HfCo₂, FeGe, FeSi and Cr₃Si lay about 0.1 to 0.2 eV per atom above measured ones, but those of Pt's alloys with Cr or Fe (CrPt₃, FePt, FePt₃ and Fe₃Pt) lay about as far below.", "r²SCAN can give a metal moments that are too large, or that the real one lacks, and can choose the wrong order."], "structure": {"cell": {"a": 6.539, "b": 3.659, "c": 7.776}, "sites": [["Hf", "4c", 0.0383, 0.25, 0.17], ["Fe", "4c", 0.1308, 0.25, 0.5622], ["As", "4c", 0.2618, 0.25, 0.8695]], "relaxed_in": "r²SCAN", "before_relaxation": {"source": "a calculated one from the Materials Project", "space_group": "Pnma", "cell": {"a": 6.369, "b": 3.878, "c": 7.243}, "sites": [["Hf", "4c", 0.0161, 0.25, 0.1878], ["Fe", "4c", 0.1492, 0.25, 0.5624], ["As", "4c", 0.2751, 0.25, 0.8835]]}}, "values": {"formation_energy_eV_per_atom": -0.664, "energy_above_hull_meV_per_atom": 103, "cohesive_energy_eV_per_atom": 5.3, "band_gap_eV": 0.0, "states_at_fermi_level_per_eV_per_atom": 0.39, "unenhanced_sommerfeld_coefficient_mJ_per_K2_per_mol_of_atoms": 0.92, "density_g_per_cm3": 11.04, "volume_Å3_per_atom": 15.51, "magnetic_order": "antiferromagnetic", "kind_of_order_is_decided_in_this_method": true, "net_moment_μB_per_formula_unit": 0.0, "formation_energy_with_spin_orbit_eV_per_atom": -0.664, "band_gap_with_spin_orbit_eV": 0.0, "states_at_fermi_level_with_spin_orbit_per_eV_per_atom": 0.4, "dimensions_of_bonding": 3, "is_polar": false, "nearest_neighbours_Å": {"Fe–As": 2.47, "Hf–As": 2.7}, "neighbours": {"Hf": "5 As (2 at 2.70, 2 at 2.73 and 1 at 2.76 Å), 6 Fe at 2.96 to 3.22 Å and 4 Hf (2 at 3.25 and 2 at 3.50 Å)", "Fe": "4 As (3 at 2.47 and 1 at 2.54 Å), 2 Fe at 2.68 Å and 6 Hf at 2.96 to 3.22 Å [FeAs₄ tetrahedron, angles 96 to 118°]", "As": "4 Fe (3 at 2.47 and 1 at 2.54 Å) and 5 Hf (2 at 2.70, 2 at 2.73 and 1 at 2.76 Å)"}, "lowest_mixture_of_other_formulas": [{"formula": "HfAs", "space_group": "P6_3/mmc", "share_of_atoms": 0.667, "formation_energy_eV_per_atom": -1.151, "structure_is_from": "the Materials Project"}, {"formula": "Fe", "share_of_atoms": 0.333}], "energy_above_that_mixture_meV_per_atom": 103}, "notes_on_the_results": {"notes": ["Through its 5 As, Hf shares edges with 6 Hf and 6 Fe, and corners with 8 Hf (Hf–As–Hf 137°) and 8 Fe. Through its 4 As, Fe shares edges with 6 Hf and 2 Fe, and corners with 8 Hf and 8 Fe (Fe–As–Fe 96 to 132°).", "The formation energy is relative to hcp Hf, ferromagnetic bcc Fe and black As (not its usual form).", "Another structure of this formula, one built by analogy with a form of HfRuAs, in space group P-62m, lies 21 meV per atom below the crystal. That structure has a formation energy of −0.686 eV per atom and 15.3 Å³ per atom, and is listed with 9 atoms in its primitive cell. On its own mesh of k-points, that structure's gap is zero in r²SCAN (a full calculation may find another magnetic order, and a gap that differs by about 1 eV)."]}, "run_times": {"relaxation_and_ground_state": ["r²SCAN single point, 33 runs: from 19 s (12 atoms, 240 k-points, light settings) to 9.4 min (24 atoms, 120 k-points, spin-polarised, light settings) on 4 vCPUs, summing to 44 min.", "r²SCAN single point, 3 runs (spin-polarised): from 18 s to 41 s (both of those: 24 atoms, 120 k-points, light settings) on 16 vCPUs, summing to 90 s.", "r²SCAN single point, 4 runs (spin-polarised): from 3 s (12 atoms, 480 k-points) to 5 s (24 atoms, 135 k-points, light settings) on one H100 GPU, summing to 15 s.", "r²SCAN relaxation (12 atoms, 224 k-points, spin-polarised, 6 steps): 5 s on one H100 GPU.", "r²SCAN relaxation, 4 runs (spin-polarised): from 43 s (24 atoms, 108 k-points, 3 steps) to 1.8 min (24 atoms, 120 k-points, 10 steps) on 16 vCPUs, summing to 4.9 min.", "r²SCAN relaxation, 4 runs (12 atoms, 200 k-points, spin-polarised): from 51 s to 4.1 min (both of those: 2 steps) on 4 vCPUs, summing to 8.2 min.", "r²SCAN single point with band energies (12 atoms, 480 k-points, bands at 337 k-points, spin-polarised): 54 s on 16 vCPUs (AMD EPYC).", "r²SCAN single point with density of states (12 atoms, 108 k-points, 864-point k-mesh for the density of states, spin-polarised): 68 s on 4 vCPUs (Intel Xeon 6975P-C).", "r²SCAN+SOC single point with density of states (12 atoms, 108 k-points, 864-point k-mesh for the density of states): 75 s on 16 vCPUs (AMD EPYC).", "Together these used 5.9 vCPU-hours and 20 s of an H100."]}}